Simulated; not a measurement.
{"formula": "FeCo2Ni3", "space_group": "P2_1/m", "property": "magnetocrystalline anisotropy and orbital moments", "method": {"name": "r²SCAN with spin–orbit coupling, in the projected form, by second variation, summed by tetrahedra, without the spins' canting", "program": "dft", "known_error": "On 20 ferromagnetic metals in our tests, given their measured structures and orders, it had the measured easy direction for 16 and the anisotropy constant within a factor of two for 10, but another order can reverse its sign. r²SCAN has no unique form for spins that can tilt. On 60 random magnets with small cells, in the DFT code but with smearing, older PAW data and coarser k-meshes, the spin–orbit part in its multicollinear form, which we trust less, differed from the projected form's by a median of 21%, and had the other sign for 6."}, "notes": ["The anisotropy field is 2K/M, the magnetic hardness is √(K/μ₀M²), and the bound on the energy product is for a coercivity as large as that field.", "The anisotropy is for 0 K, and includes the dipolar energy. We haven't tested the orbital moments against measurements.", "An element's sites are numbered as they come in the structure.", "The remaining notes are on the crystal's structure and ground state.", "r²SCAN puts the magnetic metals Cr, Fe and Co too low in energy beside many of their compounds, so one that has been made can seem unstable, most of all where that element is among its competing phases.", "r²SCAN can give a metal moments that are too large, or that the real one lacks, and can choose the wrong order."], "structure": {"cell": {"a": 7.083, "b": 2.468, "c": 7.43, "beta": 90.92}, "sites": [["Fe", "2e", 0.1256, 0.25, 0.2484], ["Co", "2e", 0.1333, 0.25, 0.9176], ["Co", "2e", 0.6217, 0.25, 0.5826], ["Ni", "2e", 0.1284, 0.25, 0.5825], ["Ni", "2e", 0.6252, 0.25, 0.2506], ["Ni", "2e", 0.6231, 0.25, 0.9156]], "relaxed_in": "r²SCAN", "starting_structure": "a calculated one from the Alexandria database"}, "values": {"anisotropy_constant_MJ_per_m3": 1.08, "anisotropy_energy_meV_per_magnetic_atom": 0.073, "easy_axis": "[−0.82 0 1]", "hard_axis": "[403]", "direction_is_clear_of_the_k_point_error": true, "anisotropy_field_T": 1.7, "magnetic_hardness_parameter": 0.74, "bound_on_the_energy_product_kJ_per_m3": 492, "spin_magnetisation_T": 1.57, "orbital_moments_μB": {"spins along [−0.82 0 1]": {"Fe": 0.066, "Co1": 0.092, "Co2": 0.083, "Ni1": 0.05, "Ni2": 0.048, "Ni3": 0.047}, "spins along b": {"Fe": 0.053, "Co1": 0.08, "Co2": 0.078, "Ni1": 0.048, "Ni2": 0.043, "Ni3": 0.051}}}, "ground_state": {"method": "r²SCAN", "program": "dft", "energy_above_hull_meV_per_atom": 84, "magnetic_order": "ferromagnetic"}, "notes_on_the_results": {"notes": ["Spin–orbit coupling is added to the collinear state by second variation. In r²SCAN the spin moments within atomic spheres are Fe 2.98, Co1 1.97, Co2 1.97, Ni1 0.81, Ni2 0.79, Ni3 0.80 μB. The magnetic atoms are taken to be those of Fe, Co1, Co2, Ni1, Ni2 and Ni3.", "The easiest direction is [−0.82 0 1]. Spins along b cost 0.073 meV per magnetic atom more, and along [403], the hardest, 0.093. The barrier between the first two is K = 1.08 MJ/m³, to within about 0.03 from the k-points and how they are summed.", "In meV per magnetic atom, the energy along b less that along [−0.82 0 1] is made of +0.089 from spin–orbit coupling in second variation with smearing, −0.002 from removing the smearing and −0.014 from the dipolar fields between the atoms (without a sample's shape). Half the change in each element's spin–orbit energy is Fe +0.027, Co +0.075, Ni −0.014. That splits what two elements cause together equally between them, and would add up to the first part if second order were exact.", "Orbital moments are means over a site's atoms, projected on orthogonalised (Löwdin) atomic orbitals, in second variation, and positive where parallel to the atom's spin.", "The dipolar part is summed over the spin density of the run without spin–orbit coupling. It leaves out each atom's field on itself, taking an atom to be all the points that lie nearest to it.", "In its projected form, r²SCAN sees the spin density only along the direction that is being tested, so a tilt of the spins away from that direction has no exchange field. Symmetry lets the spins cant when they lie along some of these directions. The projected form leaves out the energy of that canting, which can exceed the whole anisotropy, and reverse its sign.", "The finest k-mesh has 2,592 points. The directions' energies are summed on it by tetrahedra, which have no smearing but converge more slowly with the k-mesh. The density, the spin and orbital moments and the elements' shares have a Gaussian smearing of 0.1 eV. The PAW data and the cutoff, of 561 eV, are the defaults of the DFT code."]}, "run_times": {"this_property": ["r²SCAN single point (12 atoms, 324 k-points, spin-polarised): 60 s on 8 vCPUs (Intel Xeon).", "NumPy and SciPy, dipolar sum over the spin density: 6 s on 8 vCPUs (Intel Xeon).", "r²SCAN single point with force-theorem magnetic anisotropy, continued from the converged state (12 atoms, 324 k-points, 2,592-point k-mesh for the non-self-consistent bands, spin-polarised): 12 min on 8 vCPUs (Intel Xeon).", "Together these used 1.7 vCPU-hours."]}}